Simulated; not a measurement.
{"formula": "LaInSb2", "space_group": "P4/mmm", "property": "optical response and colour of a metal", "method": {"name": "r²SCAN+rVV10", "program": "dft", "known_error": "In our tests on 21 metals, its reflectance near 633 nm missed the measured one by 4 percentage points in the median, but by 19 to 28 in copper, TiN and AuAl₂, and in an earlier test by 38 in VN."}, "notes": ["The spectrum is that of independent particles, without local fields or spin–orbit coupling. The free electrons' damping isn't calculated, but taken as 0.1 eV. The transitions between bands are smeared by 0.1 eV, and their lifetimes, which would smooth peaks and dips, are left out.", "A reflectance is a flat surface's at normal incidence, and the colour is that of its mirror reflection in daylight. They and ε are means over polarisations. The film is free-standing and has that mean ε, and the sunlight is AM1.5G. The sphere is far smaller than the wavelength, and a value for a range is a mean over photon energy.", "r²SCAN+rVV10 misplaces the f levels of La, so the transitions from or to them are unreliable.", "The lowest plasmon is taken as the first energy at which ε₁ rises through zero with an ε₂ under 2, or under 5 if that zero is sharp. The strongest peak of energy loss can lie far higher. Over 8 eV ε₁ often grazes zero, so the plasmon can be many eV wide, and another zero could have counted. Its energy hasn't been tested against measurement."], "values": {"unscreened_plasma_energy_of_free_electrons_eV": 7.03, "least_unscreened_plasma_energy_over_polarisations_eV": 5.49, "polarisation_of_plasmon_and_onset": "across c", "lowest_plasmon_eV": 13.76, "interband_onset_eV": null, "reflectance_percent": {"450 nm": 55, "550 nm": 60, "633 nm": 67, "650 nm": 69}, "permittivity_at_633_nm": {"ε1": -9.5, "ε2": 11}, "interband_ε2": {"0.5 eV": 109, "0.75 eV": 49, "1 eV": 37, "1.25 eV": 20, "1.5 eV": 12, "2 eV": 11, "3 eV": 13, "5 eV": 6.3}, "plasmonic_quality_−ε1/ε2_at_633_nm": 0.84, "colour_CIELAB": {"L*": 82, "a*": 3, "b*": 5, "C*": 6}, "sunlight_absorbed_by_an_opaque_piece_percent": 27, "daylight_through_a_10_nm_film_percent": 32, "width_of_hyperbolic_range_eV": 0.0, "absorption_of_a_small_sphere_in_water_um2_per_um3": {"400 to 700 nm": 19, "700 to 1350 nm": 2.9}, "mean_interband_ε2_from_800_to_2500_nm": 40}, "structure": {"cell": {"a": 4.979, "c": 4.454}, "sites": [["La", "1a", 0, 0, 0], ["In", "1c", 0.5, 0.5, 0], ["Sb", "2e", 0, 0.5, 0.5]], "relaxed_in": "r²SCAN+rVV10", "starting_structure": "a calculated one from the Alexandria database"}, "ground_state": {"method": "r²SCAN+rVV10", "program": "dft", "energy_above_hull_meV_per_atom": 139, "magnetic_order": "none"}, "notes_on_the_results": {"notes": ["The free electrons' plasma energy is 7.03 eV (7.7 across c and 5.5 along c). The plasmon is given for light polarised across c, where the crystal conducts best. With the transitions between bands, the lowest plasmon lies at 13.76 eV, where that polarisation's ε₁ rises through zero and ε₂, with the free electrons' part, is 0.33.", "Up to 8 eV, the mean ε₂ of the transitions between bands has a local peak of 13 at 2.9 eV. For light polarised across c, the ε₂ of the transitions between bands is already over 1 at 0.3 eV, the lowest energy that is looked at, so no onset is given. A clear window, in which it stays under 1 just above the plasmon, is looked for only where the plasmon lies under 5 eV.", "At 633 nm, by axis, ε is −13 + 10i across c and −2.6 + 14i along c. Depending on the polarisation, it reflects 74% across c and 52% along c, a contrast of 22 points.", "The absorption of a small sphere of it in water has no strong, clear peak between 0.5 and 5 eV, but rises to 85 μm² per μm³ by 5 eV. The sphere's plasmon needs ε₁ near −3.5 and a small ε₂.", "From 2.54 eV to 2.79 eV, ε₁ is negative for one polarisation and positive for another. But to count as hyperbolic it has to be larger in size than ε₂ in both, and no such range is 0.05 eV wide. Within that stretch it comes nearest at 2.68 eV, where ε is −5.5 + 12i across c and 0.42 + 17i along c."]}, "run_times": {"this_property": ["r²SCAN+rVV10 single point with independent-particle optics (4 atoms, 504 k-points, 252-point k-mesh for the optics, 72 bands, k·p interpolation between the k-points): 66 s on 4 vCPUs (Intel Xeon)."]}}